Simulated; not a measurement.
{"formula": "Li2ZnSn", "space_group": "Fm-3m", "property": "Seebeck coefficient against doping and temperature", "of": {"carriers": "electrons"}, "method": {"name": "Boltzmann equation at a constant relaxation time, on r²SCAN's bands with spin–orbit coupling", "program": "The DFT code and BoltzTraP2 26.3.1", "known_error": "In our tests on six undoped semimetals at 300 K, it had the wrong sign in four, and missed the measured coefficients by 9 to 177 μV/K. In later tests with the DFT code on ScAs and WSi₂, whose bands overlap by over 1 eV, it had the right signs, and missed their small coefficients by up to 7 μV/K. Our only test on a doped crystal whose bands overlap by over 0.1 eV in r²SCAN was Cu₃SbSe₄, which is really a semiconductor, and there it missed measured coefficients by up to 340 μV/K."}, "notes": ["Each mass is that of one parabolic band with as many electrons and the same conductivity or Seebeck coefficient. Those are of the electrons alone, and count the undoped crystal's own among them.", "While one sign of carrier conducts, the coefficient depends on how the relaxation time changes with energy, and not on its length. The second set of values has scattering in proportion to the density of states, which in doped crystals missed measurements by more, nearly always falling short, and sometimes had the wrong sign. Among undoped semimetals it had the measured sign in CoSi, NbP, NbAs, TaAs and ScAs, but on r²SCAN's bands not in Fe₂VAl.", "Doping only moves the Fermi level in the static crystal's bands, which is crude at 10²¹ per cm³. Phonon drag and polarons are left out, and whether the crystal can be so doped or so heated isn't calculated.", "The remaining notes are on the crystal's structure and ground state.", "A real form can lie above another if it is made at high pressure or temperature. DFT can also misrank two forms, as r²SCAN puts rutile above anatase, and hcp Co above bcc."], "caution": "Some of these results are doubtful; see the notes after them.", "values": {"net_doping_per_cm3": [1e+18, 1e+19, 1e+20, 1e+21], "seebeck_coefficient_microvolt_per_K": {"300 K": [2, 2, 2, 2], "600 K": [5, 5, 5, 4], "900 K": [7, 7, 7, 6]}, "seebeck_coefficient_with_scattering_by_density_of_states_microvolt_per_K": {"300 K": [-2, -2, -1, 2], "600 K": [1, 1, 1, 4], "900 K": [4, 4, 4, 5]}, "conductivity_over_relaxation_time_1e18_per_ohm_m_s": {"300 K": [960, 960, 960, 950], "600 K": [970, 970, 960, 950], "900 K": [970, 970, 970, 950]}, "undoped_seebeck_coefficient_microvolt_per_K": {"300 K": 2, "600 K": 5, "900 K": 7}, "undoped_seebeck_coefficient_with_scattering_by_density_of_states_microvolt_per_K": {"300 K": -2, "600 K": 1, "900 K": 4}, "undoped_conductivity_over_relaxation_time_1e18_per_ohm_m_s": {"300 K": 960, "600 K": 970, "900 K": 970}, "undoped_carriers_of_each_sign_per_cm3": {"300 K": 5.6e+21, "600 K": 5.7e+21, "900 K": 5.7e+21}, "fermi_level_above_the_conduction_band_bottom_eV": {"300 K": [2.34, 2.34, 2.35, 2.41], "600 K": [2.34, 2.34, 2.35, 2.41], "900 K": [2.34, 2.34, 2.35, 2.41]}, "conductivity_mass_in_electron_masses": {"300 K": [0.3, 0.3, 0.31, 0.31], "600 K": [0.31, 0.31, 0.31, 0.31], "900 K": [0.31, 0.31, 0.31, 0.31]}, "seebeck_mass_in_electron_masses": {"300 K": [0.49, 0.49, 0.5, 0.53], "600 K": [0.52, 0.52, 0.52, 0.54], "900 K": [0.53, 0.53, 0.53, 0.55]}, "overlap_of_these_bands_eV": 3.14}, "structure": {"cell": {"a": 6.444}, "sites": [["Li", "8c", 0.25, 0.25, 0.25], ["Zn", "4a", 0, 0, 0], ["Sn", "4b", 0.5, 0.5, 0.5]], "relaxed_in": "r²SCAN", "starting_structure": "a calculated one from the Materials Project"}, "ground_state": {"method": "r²SCAN", "program": "dft", "energy_above_hull_meV_per_atom": 112, "magnetic_order": "none"}, "notes_on_the_results": {"notes": ["The undoped crystal's own electrons and holes change the coefficient by 10 μV/K or more up to 10²¹ per cm³ at 300 K, up to 10²¹ at 600 K and up to 10²¹ at 900 K, and the second set's often at heavier doping and lower temperature too. Those values, of which some even have their sign reversed, hang on the overlap, and on giving electrons and holes the same relaxation time. r²SCAN can close a real gap. HSE06 gives these bands no gap.", "The bands have an overlap of 3.14 eV, against an overlap of 3.24 eV without spin–orbit coupling. A narrow gap or an overlap can change much with the method, and these results with it.", "Within 0.3 eV of their bottom, the conduction bands have minima at X (3 valleys). Valleys with a barrier of under 15 meV between them count as one.", "BoltzTraP2 interpolated the bands from 641 k-points that symmetry leaves distinct, and misses further points in and around the overlap by about 3 meV.", "If the real crystal has a gap, even HSE06 may leave it too narrow or closed, since the structure was relaxed without one, which can move the bonds that set it.", "The undoped values hang on the overlap, and the coefficient above all on the assumption that electrons and holes have the same relaxation time. At 300 K the two sets disagree even in its sign, so the bands alone don't settle it.", "No doping that was calculated gives the coefficient the carriers' own sign, so they have no power factor.", "The remaining notes are on the crystal's structure and ground state.", "Another structure of this formula, one from the Materials Project in space group F-43m, lies 101 meV per atom below the crystal."]}, "run_times": {"this_property": ["r²SCAN+SOC single point with band energies (4 atoms, 9×9×9 k-mesh, bands at 29 k-points): 9 s on 4 vCPUs (Intel Xeon).", "r²SCAN+SOC single point with band energies, 3 runs (4 atoms, 9×9×9 k-mesh): from 3 s (bands at 152 k-points) to 11 s (bands at 246 k-points) on 16 vCPUs, summing to 24 s.", "BoltzTraP2, band interpolation and Boltzmann transport (4 atoms, 5 bands, 641 irreducible k-points): 32 s on 4 vCPUs (AMD EPYC).", "BoltzTraP2, band interpolation and search for valleys (4 atoms, 5 bands, 641 irreducible k-points): 26 s on 4 vCPUs (AMD EPYC).", "Together these used 11 vCPU-minutes."]}}